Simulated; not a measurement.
{"formula": "BaZn2As2", "space_group": "Pnma", "property": "point defect", "of": {"defect": "Fe on Zn's site", "site": ["Zn", "4c", 0.099, 0.25, 0.0505]}, "method": {"name": "r²SCAN supercell at one k-point, searched from several starting structures in PBEsol, corrected for its size, and set against HSE06's band edges", "program": "VASP 6.6.1, with our DFT code for the band edges and the permittivity, and pydefect 0.10.1 for the correction", "known_error": "Twenty-nine levels of Ti to Cu, nearly all in tetrahedral semiconductors, were 0.2 eV from measured ones on average, but both in gaps of over 3.5 eV were 0.8 too high; formation energies were 0.5 eV off for Schottky and Frenkel pairs, nearly all in halides, and a like calculation of neutral oxygen vacancies was 0.8 eV off."}, "caution": "Some of these results are doubtful; see the notes after them.", "values": {"host_band_gap_eV": 0.78, "stable_charges": [1, 0, -1], "further_charges_may_be_stable": true, "transition_levels": [{"charges": "+1/0", "above_valence_band_eV": 0.14, "below_conduction_band_eV": 0.65}, {"charges": "0/-1", "above_valence_band_eV": 0.58, "below_conduction_band_eV": 0.2}], "formation_energy_with_fermi_level_at_valence_band_top_eV": {"+1": 0.4, "0": 0.53, "-1": 1.11, "-2": 2.59}, "formation_energy_with_fermi_level_in_mid_gap_eV": 0.53, "growth_for_these_energies": {"favours_the_defect": "most", "chemical_potentials_from_elements_at_0_K_eV": {"Fe": 0.0, "Zn": -0.39}, "in_equilibrium_with": ["solid BaFe₂As₂ from the Materials Project"]}, "unpaired_electrons": {"+1": 5, "0": 4, "-1": 3}, "capture_of_a_carrier": {"charge_before": -1, "captures": "hole", "zero_phonon_line_eV": 0.58, "relaxation_energy_eV": 0.16, "mean_phonon_energy_meV": 18, "huang_rhys_factor": 8.9, "classical_barrier_to_nonradiative_capture_eV": 0.29, "emission_peak_if_radiative_eV": 0.42, "emission_width_at_300_K_eV": 0.22}}, "structure": {"cell": {"a": 10.032, "b": 4.246, "c": 10.874}, "sites": [["Ba", "4c", 0.247, 0.25, 0.3262], ["Zn", "4c", 0.048, 0.25, 0.6172], ["Zn", "4c", 0.099, 0.25, 0.0505], ["As", "4c", 0.3504, 0.25, 0.0399], ["As", "4c", 0.4788, 0.25, 0.6595]], "relaxed_in": "r²SCAN", "starting_structure": "a measured one from the Crystallography Open Database"}, "ground_state": {"method": "r²SCAN", "program": "our DFT code", "energy_above_hull_meV_per_atom": 0, "magnetic_order": "none"}, "notes_on_the_results": {"notes": ["Charges from +4 to −2 were calculated, in a supercell of 60 atoms whose images lie 10.0 Å apart. There, at one mean-value k-point, away from Γ, VASP relaxed 36 defect structures with PBEsol, and then, with r²SCAN, the best at each charge that the defect held. A relaxation stops, often at its first step in the second functional, once it is predicted to gain under 4 meV more in the first or 8 meV in the second, and that gain is counted. One that runs out of steps may have up to 50 meV left. The size correction (after Kumagai and Oba) uses a static permittivity of 19 to 24 by axis, from our DFT code's perturbation theory with r²SCAN. That functional gives this crystal a direct gap of only 0.54 eV, so the permittivity is a rough one, from a coarse k-mesh that avoids the points of high symmetry. Of two sites it is on the one that is lowest at a charge of 0, by 0.24 eV in PBEsol. Its other charges were started only there, and on another site its levels may differ.", "Aligned by the mean electrostatic potential, HSE06's valence-band top lies 0.17 eV below r²SCAN's, and its conduction-band bottom 0.10 eV above r²SCAN's, whose gap is 0.51 eV with the supercell's settings. Unless it is said below, a deep level stays put while those edges move, so its depth changes by that edge's shift.", "At a charge of 0, with four unpaired electrons and 90% of the atoms' spin on one Fe, it has 4 As at 2.49 to 2.55 Å and 2 Zn at 2.98 Å, where Zn had 4 As at 2.52 to 2.58 Å and 2 Zn at 3.11 Å. At a charge of −1, with three unpaired electrons and 95% of the atoms' spin on one Fe, it has 4 As at 2.52 to 2.58 Å and 2 Zn at 2.95 Å, where Zn had 4 As at 2.52 to 2.58 Å and 2 Zn at 3.11 Å. At a charge of +1, with five unpaired electrons and 81% of the atoms' spin on one Fe, it has 4 As at 2.49 Å and 2 Zn at 3.03 Å, where Zn had 4 As at 2.52 to 2.58 Å and 2 Zn at 3.11 Å.", "At a charge of −1 the defect can capture a hole from the valence-band top, which frees 0.58 eV. The atoms then move, by 1.6 amu^½ Å in mass-weighted distance, and give 0.16 eV to phonons, so the emission peaks at 0.42 eV. Of that relaxation, 0.07 eV is the correction for the cell's size, mostly for the ions' polarisation beyond it. The motion and its forces are only those within the cell. By the forces that set off that motion, the phonons' mean energy is 18 meV, and so the Huang–Rhys factor is 8.9. That makes the band 0.12 eV wide at half its height in the cold, and 0.22 eV at 300 K. The two states' parabolas cross 0.29 eV up, which is the classical barrier to capture without light. Any error in HSE06's gap passes into these energies. Stiff modes rule the phonons' mean energy, so the Huang–Rhys factor is a lower bound. This isn't the light of a transition within Fe's own d or f shells, which wasn't calculated. In our tests in GaN, this method's emission peaks were 0.15 to 0.9 eV too low.", "Where Fe has a partly filled d or f shell, its levels are less sure, since r²SCAN misplaces such a shell. At a charge of +2 a state with four unpaired electrons lay lowest in PBEsol, but had some of its charge in a band. So the one that was kept, with no unpaired electrons, may be an excited state, and that charge more stable than it seems.", "With the Fermi level at the valence-band top, the formation energy is 3.31 eV at a charge of +4 and 1.89 eV at +2. By these runs those charges are never stable, and in a larger cell the defect may not keep them.", "At a charge of −2, where it isn't stable, the last carriers may be the band's own, which only so small a cell holds near the defect. The level (+1/0) lies inside r²SCAN's own valence band, and would leave the gap if it moved with that edge to HSE06's. An electron that might trap itself beside it wasn't sought. Only the nearest neighbours are listed, so longer bonds may be left out.", "The remaining notes are on the crystal's structure and ground state.", "Learned potentials relaxed some other structures of this formula and put them higher, and DFT didn't calculate them, so one may still be lower.", "At its size, the gap in r²SCAN is typically 20 to 40% too narrow, by our tests, and can be under half the real one."]}, "run_times": {"this_property": ["Our DFT code, r²SCAN single point (20 atoms, 24 k-points): 17 s on 4 vCPUs (Intel Xeon 6975P-C).", "Our DFT code, HSE06 single point (20 atoms, 32 k-points): 1.8 min on 32 vCPUs (AMD EPYC).", "Our DFT code, r²SCAN single point with band energies (20 atoms, 63 k-points, bands at 4 k-points): 18 s on 4 vCPUs (AMD EPYC 9R45).", "Our DFT code, r²SCAN DFPT permittivity and Born charges with their ground state (20 atoms, 20 k-points): 46 s on one H100 GPU.", "Our DFT code, r²SCAN DFPT Γ-point phonons with their ground state (20 atoms, 20 k-points): 24 min on 16 vCPUs (AMD EPYC).", "pydefect, finite-size charge corrections, 41 runs: 2 to 3 s each on 4 vCPUs, summing to 90 s.", "Its runs, timed or not, include those on the perfect crystal, and any on an element, but not those behind its hull of competing phases."]}}